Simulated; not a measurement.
{"material": "amorphous Ta₂O₅ on GaSb", "family": "amorphous insulators on silicon, germanium and other cubic channels", "design": {"channel": "GaSb", "host": "Ta", "guest": null, "share": 0.4, "nitrogen": 0}, "what": "one periodic stack of amorphous Ta₂O₅ and GaSb(001), with two interfaces", "formula": "Ga48Ta42O117Sb40", "method": "A stack is periodic, with two abrupt interfaces on GaSb(001), and has no native oxide, interlayer, hydrogen or fixed charge. Both of the channel's faces end in Ga. The insulator has just enough extra anions to take the electrons of the faces' cut bonds. The insulator was melted and quenched between the faces by the learned potential PET-MAD, with every mass set to 25 u, under restraints that keep the channel whole, its back bonds free of anions, the anions apart and the film unpolarised. Then r²SCAN relaxed it for up to about eight steps at one k-point, with the channel's inner planes held, and lined up the two sides by the potentials at their atoms. The insulator's edges are medians over 6 cells of the glass alone, which PET-MAD quenched and r²SCAN relaxed. They are from PBE0 with 1/ε∞ of exact exchange, in one snapshot of PET-MAD's zero-point and 300 K vibrations. The channel's edges are HSE06's at r²SCAN's lattice, with the valence edge raised as spin–orbit coupling raises r²SCAN's. The code is our DFT code, but for the channel's lattice and spin–orbit shift and the glass's ε∞, which are VASP's.", "check_against_measurements": {"summary": "This method failed its check, against internal photoemission from one group on 12 channels and photoemission from seven groups on silicon. Between channels, a change in the insulator's conduction edge over the channel's valence edge was 0.68 eV off (root mean square), where 0.5 was allowed and predicting no change gives 0.70. A change of insulator was 0.69 eV off for electrons, against 0.64, and 0.87 for holes, against 0.92. Without silica, both were about twice as far off as predicting no change. Against internal photoemission, the conduction edges of insulators other than silica lay 0.5 eV too low on silicon, on average, and 0.5 eV too high on germanium. Barriers for holes were 0.7 eV too high on average, and Al₂O₃'s and HfO₂'s on silicon 0.9 to 2.3 eV too high. Nine of the alloy channels weren't compared, SiGe among them. The channel's gap, which the barrier for electrons subtracts, is unchecked, as are the density, the permittivity and the bonds.", "properties": {}}, "caveats": ["The potential feels no long-range field, and it sets where the ions near the interface end up, and so the interface's dipole. Melting eight pairs again in r²SCAN moved their mean barriers by up to 0.7 eV, and the standard errors leave that out.", "A stack has a gap if r²SCAN gives it over 0.3 eV at its one k-point. The others are averaged in, and the mean is unsound if they are the majority.", "By our own rule, a cell is partly crystallised if its cations' strongest Bragg peak is over half a perfect crystal's. Glassy ones have 0.15 to 0.4 of it, and some lie between.", "The hybrid's gaps of these glasses can miss those of real films by about 2 eV either way. Silica's is 9.9 eV against a measured 8.9 (Afanas'ev and Stesmans, 2000)."], "this_stack": {"electron_barrier_ev": 1.216, "hole_barrier_ev": 3.947, "r2scan_gap_at_one_k_point_ev": 0.88}, "mean_of_all_stacks": {"electron_barrier_ev": 1.364, "hole_barrier_ev": 3.799, "percent_with_a_gap": 100.0}, "partly_crystallised": false, "strongest_bragg_peak_of_the_cations": 0.309, "mean_atom_of_the_channel_faces": {"bonds_to_insulator_anions": 2.0, "bonds_to_insulator_cations": 0.0, "bonds_along_the_face": 0.0, "share_with_under_four_bonds": 0.125}, "largest_force_left_ev_angstrom": 0.098, "quench_ps": 13.8, "structure_from_learned_potential": {"lattice_angstrom": [[12.272, 0.0, 0.0], [0.0, 12.272, 0.0], [0.0, 0.0, 34.109]], "sites_fractional": [["Ga", 0.0108, 0.0345, 0.4436], ["Ga", 0.217, 0.2115, 0.4485], ["Ga", 0.9787, 0.4572, 0.4546], ["Ga", 0.2149, 0.7757, 0.4448], ["Ga", 0.4857, 0.9754, 0.4508], ["Ga", 0.7451, 0.3394, 0.4773], ["Ga", 0.4835, 0.5045, 0.4411], ["Ga", 0.725, 0.7229, 0.4435], ["Sb", 0.124, 0.3686, 0.4062], ["Sb", 0.3733, 0.1156, 0.4061], ["Sb", 0.1101, 0.8921, 0.3953], ["Sb", 0.358, 0.6414, 0.4051], ["Sb", 0.6244, 0.368, 0.4095], ["Sb", 0.8529, 0.1445, 0.41], ["Sb", 0.621, 0.8711, 0.4033], ["Sb", 0.8809, 0.6138, 0.4084], ["Ga", 0.9918, 0.2436, 0.3622], ["Ga", 0.2543, 0.0026, 0.3571], ["Ga", 0.994, 0.7448, 0.3592], ["Ga", 0.2463, 0.4988, 0.3612], ["Ga", 0.4984, 0.2449, 0.3616], ["Ga", 0.7591, 0.0055, 0.3618], ["Ga", 0.4963, 0.7462, 0.3589], ["Ga", 0.7473, 0.4965, 0.3617], ["Sb", 0.125, 0.125, 0.3148], ["Sb", 0.375, 0.375, 0.3148], ["Sb", 0.125, 0.625, 0.3148], ["Sb", 0.375, 0.875, 0.3148], ["Sb", 0.625, 0.125, 0.3148], ["Sb", 0.875, 0.375, 0.3148], ["Sb", 0.625, 0.625, 0.3148], ["Sb", 0.875, 0.875, 0.3148], ["Ga", 0.0, 0.0, 0.2698], ["Ga", 0.25, 0.25, 0.2698], ["Ga", 0.0, 0.5, 0.2698], ["Ga", 0.25, 0.75, 0.2698], ["Ga", 0.5, 0.0, 0.2698], ["Ga", 0.75, 0.25, 0.2698], ["Ga", 0.5, 0.5, 0.2698], ["Ga", 0.75, 0.75, 0.2698], ["Sb", 0.125, 0.375, 0.2249], ["Sb", 0.375, 0.125, 0.2249], ["Sb", 0.125, 0.875, 0.2249], ["Sb", 0.375, 0.625, 0.2249], ["Sb", 0.625, 0.375, 0.2249], ["Sb", 0.875, 0.125, 0.2249], ["Sb", 0.625, 0.875, 0.2249], ["Sb", 0.875, 0.625, 0.2249], ["Ga", 0.0, 0.25, 0.1799], ["Ga", 0.25, 0.0, 0.1799], ["Ga", 0.0, 0.75, 0.1799], ["Ga", 0.25, 0.5, 0.1799], ["Ga", 0.5, 0.25, 0.1799], ["Ga", 0.75, 0.0, 0.1799], ["Ga", 0.5, 0.75, 0.1799], ["Ga", 0.75, 0.5, 0.1799], ["Sb", 0.125, 0.125, 0.1349], ["Sb", 0.375, 0.375, 0.1349], ["Sb", 0.125, 0.625, 0.1349], ["Sb", 0.375, 0.875, 0.1349], ["Sb", 0.625, 0.125, 0.1349], ["Sb", 0.875, 0.375, 0.1349], ["Sb", 0.625, 0.625, 0.1349], ["Sb", 0.875, 0.875, 0.1349], ["Ga", 0.9964, 0.0046, 0.0886], ["Ga", 0.2543, 0.2535, 0.0876], ["Ga", 0.0145, 0.4817, 0.0913], ["Ga", 0.2516, 0.752, 0.0906], ["Ga", 0.5026, 0.9956, 0.0901], ["Ga", 0.7515, 0.2544, 0.0828], ["Ga", 0.4987, 0.4966, 0.0868], ["Ga", 0.7578, 0.7448, 0.0926], ["Sb", 0.1353, 0.3741, 0.0379], ["Sb", 0.388, 0.1279, 0.0436], ["Sb", 0.1278, 0.8812, 0.0468], ["Sb", 0.3849, 0.6413, 0.0465], ["Sb", 0.6171, 0.3753, 0.0351], ["Sb", 0.8866, 0.123, 0.0362], ["Sb", 0.6352, 0.8692, 0.0495], ["Sb", 0.8862, 0.6118, 0.0534], ["Ga", 0.047, 0.2152, 0.988], ["Ga", 0.2447, 0.0195, 0.0022], ["Ga", 0.0188, 0.7249, 0.01], ["Ga", 0.2336, 0.5515, 0.002], ["Ga", 0.5328, 0.1891, 0.9875], ["Ga", 0.7314, 0.0004, 0.9983], ["Ga", 0.5569, 0.7244, 0.9978], ["Ga", 0.7475, 0.5288, 0.0027], ["Ta", 0.6157, 0.5708, 0.5235], ["O", 0.017, 0.5078, 0.5044], ["Ta", 0.897, 0.4603, 0.8046], ["O", 0.3052, 0.0878, 0.8915], ["O", 0.6153, 0.1624, 0.8759], ["Ta", 0.1203, 0.2819, 0.8695], ["O", 0.1355, 0.6675, 0.4674], ["O", 0.3447, 0.6803, 0.6084], ["O", 0.7047, 0.5875, 0.5705], ["Ta", 0.2009, 0.6147, 0.6336], ["O", 0.1053, 0.8912, 0.9451], ["Ta", 0.1864, 0.0184, 0.9152], ["Ta", 0.1754, 0.7619, 0.9338], ["O", 0.7449, 0.8524, 0.8292], ["Ta", 0.4391, 0.6694, 0.8393], ["O", 0.5528, 0.9056, 0.7778], ["O", 0.3802, 0.3984, 0.554], ["O", 0.3221, 0.7249, 0.9493], ["O", 0.9885, 0.3497, 0.8706], ["O", 0.5878, 0.6505, 0.6318], ["Ta", 0.9387, 0.9444, 0.7243], ["O", 0.766, 0.9009, 0.9569], ["O", 0.284, 0.2392, 0.745], ["O", 0.9726, 0.8871, 0.6131], ["O", 0.2047, 0.8708, 0.4913], ["O", 0.0123, 0.8846, 0.7641], ["Ta", 0.1226, 0.9103, 0.6383], ["O", 0.9427, 0.3165, 0.7851], ["O", 0.5909, 0.0431, 0.4816], ["Ta", 0.3899, 0.9373, 0.7944], ["Ta", 0.3985, 0.3585, 0.6258], ["O", 0.8691, 0.8332, 0.69], ["O", 0.042, 0.7419, 0.5359], ["O", 0.4615, 0.8241, 0.6572], ["O", 0.9498, 0.0962, 0.7341], ["O", 0.1496, 0.1042, 0.9688], ["O", 0.3041, 0.2642, 0.4887], ["O", 0.8518, 0.5413, 0.7617], ["O", 0.1991, 0.905, 0.5658], ["O", 0.0172, 0.5407, 0.826], ["Ta", 0.2141, 0.3458, 0.7727], ["O", 0.6909, 0.4486, 0.5082], ["Ta", 0.8974, 0.4003, 0.9217], ["O", 0.1075, 0.6473, 0.7394], ["O", 0.8234, 0.1663, 0.8328], ["O", 0.9328, 0.7391, 0.9659], ["O", 0.3407, 0.5801, 0.8707], ["O", 0.1057, 0.9678, 0.8695], ["Ta", 0.6392, 0.2732, 0.7524], ["O", 0.7273, 0.2176, 0.5085], ["Ta", 0.9823, 0.6552, 0.8636], ["Ta", 0.7301, 0.7157, 0.8564], ["Ta", 0.6665, 0.0234, 0.6247], ["O", 0.4249, 0.0534, 0.8227], ["Ta", 0.841, 0.848, 0.6369], ["O", 0.3143, 0.4087, 0.8092], ["O", 0.9954, 0.311, 0.9494], ["O", 0.6905, 0.2991, 0.6958], ["O", 0.0453, 0.0294, 0.5413], ["O", 0.3121, 0.9654, 0.9565], ["O", 0.3611, 0.1105, 0.6849], ["O", 0.4802, 0.3595, 0.7457], ["O", 0.1466, 0.265, 0.8148], ["O", 0.9814, 0.9145, 0.4785], ["O", 0.5434, 0.0147, 0.6563], ["O", 0.296, 0.4772, 0.7435], ["Ta", 0.342, 0.2487, 0.5408], ["Ta", 0.4109, 0.2416, 0.7084], ["Ta", 0.7965, 0.76, 0.945], ["O", 0.2966, 0.5125, 0.9549], ["Ta", 0.7182, 0.2571, 0.8531], ["O", 0.3077, 0.4864, 0.6128], ["O", 0.4897, 0.6128, 0.5609], ["O", 0.9389, 0.539, 0.9005], ["O", 0.596, 0.6816, 0.8315], ["O", 0.1861, 0.2319, 0.5563], ["O", 0.5436, 0.4104, 0.6163], ["Ta", 0.1723, 0.0826, 0.5654], ["O", 0.1391, 0.7555, 0.6333], ["O", 0.5472, 0.5732, 0.7453], ["O", 0.8703, 0.7544, 0.8901], ["O", 0.5144, 0.6041, 0.9672], ["Ta", 0.4343, 0.4986, 0.7716], ["O", 0.2759, 0.6172, 0.6815], ["O", 0.6513, 0.0344, 0.5676], ["Ta", 0.7243, 0.5822, 0.6253], ["O", 0.4888, 0.9722, 0.8978], ["O", 0.5122, 0.8371, 0.9654], ["O", 0.1236, 0.1091, 0.4655], ["O", 0.3148, 0.719, 0.5322], ["O", 0.7534, 0.429, 0.628], ["O", 0.7835, 0.402, 0.8326], ["Ta", 0.4626, 0.1279, 0.8884], ["Ta", 0.3384, 0.5553, 0.558], ["O", 0.7892, 0.9484, 0.7496], ["O", 0.6937, 0.8671, 0.6144], ["O", 0.8007, 0.0068, 0.65], ["O", 0.6851, 0.1849, 0.6197], ["O", 0.2266, 0.9343, 0.7988], ["O", 0.7665, 0.1842, 0.7591], ["Ta", 0.3365, 0.8662, 0.5345], ["Ta", 0.1215, 0.6077, 0.5175], ["O", 0.1092, 0.677, 0.8954], ["Ta", 0.4084, 0.5869, 0.9299], ["Ta", 0.4019, 0.9617, 0.6817], ["O", 0.4592, 0.7283, 0.8958], ["O", 0.6693, 0.6801, 0.4906], ["O", 0.7131, 0.6777, 0.9842], ["Ta", 0.6526, 0.316, 0.6443], ["O", 0.2379, 0.3721, 0.8837], ["Ta", 0.905, 0.1678, 0.7827], ["O", 0.5049, 0.2663, 0.6619], ["O", 0.104, 0.4086, 0.7426], ["O", 0.4261, 0.2652, 0.8604], ["Ta", 0.4152, 0.8631, 0.9256], ["Ta", 0.4786, 0.7455, 0.612], ["O", 0.6483, 0.1056, 0.9779], ["Ta", 0.3837, 0.409, 0.8633], ["O", 0.7236, 0.5704, 0.6862], ["O", 0.3147, 0.0692, 0.5429], ["O", 0.1771, 0.5942, 0.5739], ["O", 0.3631, 0.2314, 0.6005], ["O", 0.8316, 0.6922, 0.6269], ["O", 0.3305, 0.3502, 0.6758], ["O", 0.272, 0.9224, 0.6569], ["O", 0.8806, 0.3506, 0.4597], ["O", 0.5344, 0.169, 0.7328], ["O", 0.4881, 0.493, 0.8258], ["Ta", 0.0818, 0.9258, 0.8177], ["O", 0.1376, 0.6652, 0.9812], ["O", 0.3854, 0.9362, 0.7347], ["Ta", 0.166, 0.5404, 0.7144], ["O", 0.2561, 0.5255, 0.5119], ["O", 0.0274, 0.7838, 0.8327], ["O", 0.8291, 0.6166, 0.8353], ["O", 0.14, 0.0583, 0.6181], ["O", 0.6886, 0.4214, 0.7555], ["O", 0.8199, 0.4663, 0.9618], ["O", 0.2629, 0.8597, 0.8986], ["O", 0.0562, 0.9415, 0.6852], ["O", 0.4158, 0.8971, 0.4891], ["O", 0.4546, 0.8554, 0.5722], ["Ta", 0.0727, 0.8845, 0.52], ["Ta", 0.6188, 0.1253, 0.5248], ["O", 0.9998, 0.06, 0.8081], ["O", 0.4894, 0.5296, 0.4927], ["O", 0.7812, 0.316, 0.9013], ["O", 0.1062, 0.1559, 0.8975], ["O", 0.4958, 0.2067, 0.5333], ["O", 0.0981, 0.5316, 0.6615], ["O", 0.7098, 0.7226, 0.7557], ["O", 0.4703, 0.4548, 0.9065], ["Ta", 0.7047, 0.5667, 0.7388], ["O", 0.6812, 0.7038, 0.9075], ["Ta", 0.6939, 0.8598, 0.777], ["O", 0.4667, 0.1855, 0.9379], ["O", 0.6241, 0.2735, 0.8084], ["O", 0.4041, 0.818, 0.8285], ["O", 0.3761, 0.6383, 0.7898]]}, "structure_after_r2scan": {"lattice_angstrom": [[12.272, 0.0, 0.0], [0.0, 12.272, 0.0], [0.0, 0.0, 34.109]], "sites_fractional": [["Ga", 0.0128, 0.0355, 0.4407], ["Ga", 0.2131, 0.2139, 0.4471], ["Ga", 0.9746, 0.4604, 0.4534], ["Ga", 0.2173, 0.7753, 0.4398], ["Ga", 0.4949, 0.9886, 0.4469], ["Ga", 0.7402, 0.3485, 0.4767], ["Ga", 0.4684, 0.5071, 0.4489], ["Ga", 0.7244, 0.7313, 0.4437], ["Sb", 0.1194, 0.3701, 0.4058], ["Sb", 0.3706, 0.1205, 0.4054], ["Sb", 0.1097, 0.8945, 0.3927], ["Sb", 0.36, 0.6415, 0.4054], ["Sb", 0.6126, 0.3779, 0.4129], ["Sb", 0.8513, 0.1476, 0.4108], ["Sb", 0.6248, 0.8764, 0.4014], ["Sb", 0.8784, 0.6181, 0.4095], ["Ga", 0.9905, 0.2432, 0.3617], ["Ga", 0.2564, 0.0044, 0.356], ["Ga", 0.9929, 0.7446, 0.3585], ["Ga", 0.2452, 0.4974, 0.361], ["Ga", 0.498, 0.2475, 0.3616], ["Ga", 0.7637, 0.0103, 0.3607], ["Ga", 0.4988, 0.7478, 0.3586], ["Ga", 0.7449, 0.4987, 0.3626], ["Sb", 0.125, 0.125, 0.3148], ["Sb", 0.375, 0.375, 0.3148], ["Sb", 0.125, 0.625, 0.3148], ["Sb", 0.375, 0.875, 0.3148], ["Sb", 0.625, 0.125, 0.3148], ["Sb", 0.875, 0.375, 0.3148], ["Sb", 0.625, 0.625, 0.3148], ["Sb", 0.875, 0.875, 0.3148], ["Ga", 0.0, 0.0, 0.2698], ["Ga", 0.25, 0.25, 0.2698], ["Ga", 0.0, 0.5, 0.2698], ["Ga", 0.25, 0.75, 0.2698], ["Ga", 0.5, 0.0, 0.2698], ["Ga", 0.75, 0.25, 0.2698], ["Ga", 0.5, 0.5, 0.2698], ["Ga", 0.75, 0.75, 0.2698], ["Sb", 0.125, 0.375, 0.2249], ["Sb", 0.375, 0.125, 0.2249], ["Sb", 0.125, 0.875, 0.2249], ["Sb", 0.375, 0.625, 0.2249], ["Sb", 0.625, 0.375, 0.2249], ["Sb", 0.875, 0.125, 0.2249], ["Sb", 0.625, 0.875, 0.2249], ["Sb", 0.875, 0.625, 0.2249], ["Ga", 0.0, 0.25, 0.1799], ["Ga", 0.25, 0.0, 0.1799], ["Ga", 0.0, 0.75, 0.1799], ["Ga", 0.25, 0.5, 0.1799], ["Ga", 0.5, 0.25, 0.1799], ["Ga", 0.75, 0.0, 0.1799], ["Ga", 0.5, 0.75, 0.1799], ["Ga", 0.75, 0.5, 0.1799], ["Sb", 0.125, 0.125, 0.1349], ["Sb", 0.375, 0.375, 0.1349], ["Sb", 0.125, 0.625, 0.1349], ["Sb", 0.375, 0.875, 0.1349], ["Sb", 0.625, 0.125, 0.1349], ["Sb", 0.875, 0.375, 0.1349], ["Sb", 0.625, 0.625, 0.1349], ["Sb", 0.875, 0.875, 0.1349], ["Ga", 0.9936, 0.0072, 0.0894], ["Ga", 0.2531, 0.2548, 0.088], ["Ga", 0.0127, 0.4828, 0.0912], ["Ga", 0.2488, 0.755, 0.0911], ["Ga", 0.4995, 0.9978, 0.0905], ["Ga", 0.7506, 0.2549, 0.0837], ["Ga", 0.4968, 0.4969, 0.0877], ["Ga", 0.7547, 0.748, 0.0931], ["Sb", 0.1331, 0.3754, 0.0376], ["Sb", 0.3831, 0.1285, 0.0436], ["Sb", 0.1224, 0.8823, 0.0472], ["Sb", 0.3802, 0.6399, 0.047], ["Sb", 0.6142, 0.3756, 0.0357], ["Sb", 0.8832, 0.1249, 0.0367], ["Sb", 0.6304, 0.8701, 0.0496], ["Sb", 0.8811, 0.6127, 0.0541], ["Ga", 0.041, 0.2197, 0.9891], ["Ga", 0.2369, 0.021, 0.0034], ["Ga", 0.01, 0.729, 0.0111], ["Ga", 0.2266, 0.5534, 0.0027], ["Ga", 0.5294, 0.1965, 0.99], ["Ga", 0.7267, 0.0058, 0.0009], ["Ga", 0.5437, 0.7258, 0.9998], ["Ga", 0.7427, 0.5302, 0.0039], ["Ta", 0.6172, 0.585, 0.5255], ["O", 0.0184, 0.5093, 0.5034], ["Ta", 0.8812, 0.4675, 0.8064], ["O", 0.2963, 0.0915, 0.8938], ["O", 0.6038, 0.1654, 0.8756], ["Ta", 0.1086, 0.2848, 0.8674], ["O", 0.1299, 0.6735, 0.4641], ["O", 0.3441, 0.7173, 0.6124], ["O", 0.7074, 0.598, 0.5713], ["Ta", 0.2136, 0.6237, 0.6288], ["O", 0.0971, 0.8956, 0.9474], ["Ta", 0.1758, 0.0228, 0.9166], ["Ta", 0.1641, 0.7648, 0.9357], ["O", 0.7306, 0.8556, 0.8318], ["Ta", 0.4258, 0.6754, 0.8392], ["O", 0.5412, 0.9123, 0.7804], ["O", 0.3729, 0.4004, 0.5539], ["O", 0.312, 0.7289, 0.9497], ["O", 0.9764, 0.352, 0.8698], ["O", 0.5827, 0.6564, 0.634], ["Ta", 0.9277, 0.9503, 0.727], ["O", 0.7586, 0.9031, 0.96], ["O", 0.28, 0.2408, 0.7434], ["O", 0.9631, 0.891, 0.6173], ["O", 0.218, 0.8687, 0.4861], ["O", 0.0003, 0.8855, 0.766], ["Ta", 0.1125, 0.9093, 0.6419], ["O", 0.9286, 0.3249, 0.7854], ["O", 0.5969, 0.0679, 0.4755], ["Ta", 0.3771, 0.9445, 0.7946], ["Ta", 0.4005, 0.371, 0.6213], ["O", 0.8494, 0.8478, 0.6917], ["O", 0.0515, 0.7445, 0.5342], ["O", 0.4678, 0.841, 0.6593], ["O", 0.9428, 0.1016, 0.7352], ["O", 0.1416, 0.1065, 0.9693], ["O", 0.2949, 0.2717, 0.4883], ["O", 0.8378, 0.5493, 0.7637], ["O", 0.2121, 0.9089, 0.5585], ["O", 0.0047, 0.5461, 0.8264], ["Ta", 0.2034, 0.3456, 0.7693], ["O", 0.686, 0.4652, 0.506], ["Ta", 0.8871, 0.3994, 0.9222], ["O", 0.0826, 0.63, 0.7278], ["O", 0.81, 0.1697, 0.8325], ["O", 0.9243, 0.7397, 0.9667], ["O", 0.3289, 0.5836, 0.8696], ["O", 0.0935, 0.971, 0.8713], ["Ta", 0.6278, 0.2793, 0.7506], ["O", 0.7235, 0.2369, 0.5127], ["Ta", 0.971, 0.6576, 0.8654], ["Ta", 0.7176, 0.7182, 0.8583], ["Ta", 0.6526, 0.032, 0.6204], ["O", 0.4117, 0.0581, 0.8239], ["Ta", 0.8266, 0.8587, 0.6383], ["O", 0.3034, 0.41, 0.8071], ["O", 0.9864, 0.3117, 0.9494], ["O", 0.6856, 0.3021, 0.6948], ["O", 0.047, 0.021, 0.5393], ["O", 0.3039, 0.9688, 0.9575], ["O", 0.3527, 0.1214, 0.681], ["O", 0.4706, 0.3664, 0.7438], ["O", 0.134, 0.2687, 0.8125], ["O", 0.9885, 0.9105, 0.4745], ["O", 0.5316, 0.0319, 0.6526], ["O", 0.2804, 0.4794, 0.7424], ["Ta", 0.3344, 0.2474, 0.5393], ["Ta", 0.4007, 0.2521, 0.7044], ["Ta", 0.7863, 0.763, 0.9471], ["O", 0.2869, 0.5178, 0.955], ["Ta", 0.7051, 0.2607, 0.8527], ["O", 0.3309, 0.5132, 0.6098], ["O", 0.4947, 0.6296, 0.5643], ["O", 0.9301, 0.5398, 0.9017], ["O", 0.5828, 0.6814, 0.8335], ["O", 0.1794, 0.2268, 0.5567], ["O", 0.5491, 0.4139, 0.6109], ["Ta", 0.1715, 0.0764, 0.564], ["O", 0.1342, 0.759, 0.6317], ["O", 0.5352, 0.5782, 0.7455], ["O", 0.8585, 0.7542, 0.8913], ["O", 0.5044, 0.6078, 0.9663], ["Ta", 0.4195, 0.5024, 0.771], ["O", 0.272, 0.618, 0.6797], ["O", 0.6399, 0.0408, 0.5641], ["Ta", 0.7184, 0.5902, 0.6267], ["O", 0.4806, 0.9763, 0.899], ["O", 0.4982, 0.8378, 0.9666], ["O", 0.1237, 0.1086, 0.4651], ["O", 0.3376, 0.7216, 0.5264], ["O", 0.754, 0.4382, 0.6299], ["O", 0.766, 0.4077, 0.8336], ["Ta", 0.453, 0.1313, 0.8905], ["Ta", 0.3517, 0.5602, 0.5493], ["O", 0.7815, 0.9574, 0.7547], ["O", 0.6761, 0.8712, 0.6149], ["O", 0.7879, 0.0157, 0.6459], ["O", 0.6809, 0.1933, 0.6171], ["O", 0.2135, 0.94, 0.8001], ["O", 0.7574, 0.1908, 0.7583], ["Ta", 0.3496, 0.8696, 0.5302], ["Ta", 0.1246, 0.6088, 0.5131], ["O", 0.0974, 0.6807, 0.8969], ["Ta", 0.3985, 0.5906, 0.9295], ["Ta", 0.3949, 0.9709, 0.6816], ["O", 0.4462, 0.732, 0.8957], ["O", 0.6601, 0.6931, 0.4906], ["O", 0.7053, 0.6777, 0.9851], ["Ta", 0.6526, 0.3228, 0.6427], ["O", 0.2241, 0.3772, 0.8816], ["Ta", 0.893, 0.1749, 0.783], ["O", 0.5012, 0.2867, 0.6605], ["O", 0.0985, 0.3956, 0.7343], ["O", 0.414, 0.2682, 0.8618], ["Ta", 0.4038, 0.8677, 0.9266], ["Ta", 0.4834, 0.7631, 0.6124], ["O", 0.6425, 0.11, 0.9805], ["Ta", 0.3708, 0.4117, 0.8619], ["O", 0.7147, 0.5771, 0.6878], ["O", 0.3179, 0.0796, 0.5419], ["O", 0.1974, 0.6026, 0.568], ["O", 0.362, 0.2401, 0.5995], ["O", 0.8225, 0.7011, 0.63], ["O", 0.3232, 0.3617, 0.6714], ["O", 0.2636, 0.9231, 0.661], ["O", 0.8786, 0.3546, 0.4622], ["O", 0.5237, 0.1776, 0.7292], ["O", 0.4759, 0.4928, 0.8245], ["Ta", 0.069, 0.9306, 0.8195], ["O", 0.1305, 0.6687, 0.9827], ["O", 0.3782, 0.9528, 0.7353], ["Ta", 0.1567, 0.5288, 0.7054], ["O", 0.2596, 0.5308, 0.5044], ["O", 0.0144, 0.7883, 0.8347], ["O", 0.8163, 0.6164, 0.8377], ["O", 0.1374, 0.0471, 0.6167], ["O", 0.6779, 0.4264, 0.7552], ["O", 0.81, 0.4637, 0.9624], ["O", 0.2515, 0.8643, 0.8999], ["O", 0.0483, 0.9414, 0.6892], ["O", 0.4329, 0.914, 0.4881], ["O", 0.4595, 0.8681, 0.5711], ["Ta", 0.0838, 0.8821, 0.5145], ["Ta", 0.6156, 0.1382, 0.5219], ["O", 0.9866, 0.0637, 0.8094], ["O", 0.4745, 0.536, 0.502], ["O", 0.7708, 0.3152, 0.9013], ["O", 0.099, 0.161, 0.8971], ["O", 0.49, 0.2162, 0.5301], ["O", 0.1088, 0.5261, 0.6504], ["O", 0.6976, 0.7291, 0.7584], ["O", 0.4563, 0.4578, 0.9054], ["Ta", 0.6916, 0.5743, 0.7398], ["O", 0.6681, 0.7133, 0.9091], ["Ta", 0.6821, 0.8667, 0.7795], ["O", 0.4615, 0.1886, 0.9396], ["O", 0.6135, 0.273, 0.8067], ["O", 0.3901, 0.8232, 0.8284], ["O", 0.3651, 0.6424, 0.7891]]}, "definitions": "The barrier for holes is the channel's valence edge less the insulator's, and that for electrons is the insulator's conduction edge less the channel's. By our own rule, the glass's valence edge passes over one filled level for every 20 anions, which in oxides usually puts it 0.2 to 0.7 eV under the highest, and with nitrogen can put it further. Its conduction edge passes over up to as many empty levels that are spread over fewer than ten atoms.", "run_times": ["r²SCAN and HSE06 on the channel's crystal in our DFT code (8 atoms): 64 s on 16 vCPUs (AMD EPYC).", "melt, quench and vibrations of the glass with PET-MAD, 6 runs (98 atoms): 900 to 1,981 s each on 4 vCPUs (AMD EPYC, Intel Xeon).", "r²SCAN relaxation of the glass in our DFT code, 6 runs (98 atoms): 135 to 507 s each on 16 vCPUs (AMD EPYC, Intel Xeon).", "levels of the glass in our DFT code, once with HSE06 and twice with dielectric-dependent PBE0, 6 runs (98 atoms): 205 to 414 s each on 16 vCPUs (AMD EPYC).", "melt and quench of the insulator on the channel with PET-MAD, 10 runs (247 atoms): 1,082 to 1,344 s each on 16 vCPUs (AMD EPYC).", "r²SCAN relaxation of the stack in our DFT code, 10 runs (247 atoms): 300 to 1,404 s each on 16 vCPUs (AMD EPYC, Intel Xeon)."]}